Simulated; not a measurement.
{"formula": "Ag5VS4Cl2", "space_group": "Amm2", "property": "band gap under pressure", "method": {"name": "r²SCAN, from cells of slightly less and more volume with the shape and atoms relaxed, at 0 K", "program": "dft", "known_error": "In our tests of r²SCAN on nine mostly stiff crystals without moments, the gap's dE/d ln V was on average 1.0 eV from the measured one and its dE/dP 7 meV per GPa, though a soft crystal's error per GPa can be many times that."}, "notes": ["The remaining notes are on the crystal's structure and ground state.", "r²SCAN puts Cu's and Ag's filled d levels too high, so such a compound's gap is typically 0.6 to 1.1 eV too narrow, and can close."], "caution": "Some of these results are doubtful; see the notes after them.", "structure": {"cell": {"a": 7.333, "b": 11.368, "c": 6.237}, "sites": [["Ag", "2a", 0, 0, 0], ["Ag", "8f", 0.2898, 0.1813, 0.4903], ["V", "2b", 0.5, 0, 0.0601], ["S", "4c", 0.2589, 0, 0.2631], ["S", "4e", 0.5, 0.1538, 0.8526], ["Cl", "4d", 0, 0.1785, 0.7374]], "relaxed_in": "r²SCAN", "starting_structure": "a calculated one, made by putting other elements into a structure from the Materials Project or the Crystallography Open Database and relaxing it with the learned potential PET-OMat"}, "values": {"gap_slope_with_pressure_meV_per_GPa": -13.5, "gap_slope_with_log_volume_eV": 0.7, "least_direct_gap_slope_with_log_volume_eV": 0.7, "hydrostatic_bulk_modulus_GPa": 51.9}, "ground_state": {"method": "r²SCAN", "program": "dft", "energy_above_hull_meV_per_atom": 10, "band_gap_eV": 0.66, "magnetic_order": "none"}, "notes_on_the_results": {"notes": ["With 2% less and more volume (steps of 0.02 in ln V), and the shape and atoms relaxed, the pressure changes by +1.09 and −0.98 GPa, which is a bulk modulus of 51.9 GPa. Each 1% of volume changes a by 0.40%, b by 0.24% and c by 0.36%.", "The r²SCAN gap changes by −14 meV when squeezed and by +14 meV when stretched, so dE/d ln V is 0.70 eV and dE/dP is −13.5 meV per GPa.", "The gap stays direct, so the least direct gap has nearly the same slope.", "A slope of under 1 eV in the volume is within the method's error, so even its sign is unsure."]}, "run_times": {"this_property": ["r²SCAN relaxation in a fixed cell, 6 runs (12 atoms, 144 k-points): from 11 s (1 step) to 58 s (4 steps) on 16 vCPUs (Intel Xeon), summing to 2.5 min.", "r²SCAN single point with band energies, 3 runs (12 atoms, 90 k-points, bands at 39 k-points): 41 to 43 s each on 4 vCPUs (Intel Xeon), summing to 2.1 min.", "Together these used 48 vCPU-minutes."]}}